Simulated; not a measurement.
{"formula": "Ca4GeP4", "space_group": "P4_2/nmc", "property": "point defect", "of": {"defect": "interstitial P"}, "method": {"name": "r²SCAN supercell at one k-point, searched from several starting structures in PBEsol, corrected for its size, and set against HSE06's band edges", "program": "VASP 6.6.1, with our DFT code for the band edges and the permittivity, and pydefect 0.10.1 for the correction"}, "notes": ["Charges from +3 to −3 were calculated, in a supercell of 54 atoms whose images lie 10.4 Å apart. There, at one mean-value k-point, away from Γ, VASP relaxed 24 defect structures with PBEsol, and then, with r²SCAN, the best at each charge that the defect held. A relaxation stops, often at its first step in the second functional, once it is predicted to gain under 4 meV more in the first or 8 meV in the second, and that gain is counted. One that runs out of steps may have up to 50 meV left. The size correction (after Kumagai and Oba) uses a static permittivity of 15.6 to 17.4 by axis, from our DFT code's perturbation theory with r²SCAN. That functional gives this crystal a direct gap of only 0.42 eV, so the permittivity is a rough one, from a coarse k-mesh that avoids the points of high symmetry."], "caution": "Some of these results are doubtful; see the notes after them.", "values": {"host_band_gap_eV": 0.81, "stable_charges": [1, 0], "transition_levels": [{"charges": "+1/0", "above_valence_band_eV": 0.78, "below_conduction_band_eV": 0.03, "kind": "shallow donor"}], "formation_energy_with_fermi_level_at_valence_band_top_eV": {"+3": 1.4, "+2": 1.52, "+1": 1.3, "0": 2.08}, "formation_energy_with_fermi_level_in_mid_gap_eV": 1.71, "growth_for_these_energies": {"favours_the_defect": "most", "chemical_potentials_from_elements_at_0_K_eV": {"P": -0.79}, "in_equilibrium_with": ["the phases into which the crystal would decompose, in its place", "elemental Ge", "solid CaP from the Materials Project", "solid Ca₃Ge₂P₄ from the Materials Project"]}, "opposite_growth": {"chemical_potentials_from_elements_at_0_K_eV": {"P": -0.87}, "in_equilibrium_with": ["the phases into which the crystal would decompose, in its place", "solid CaP from the Materials Project", "solid Ca₅P₄ (structure by analogy)"], "adds_to_formation_energy_eV": 0.08}}, "structure": {"origin_choice": 2, "cell": {"a": 8.295, "c": 6.191}, "sites": [["Ca", "8g", 0.25, 0.0184, 0.5696], ["Ge", "2a", 0.75, 0.25, 0.75], ["P", "8g", 0.25, 0.517, 0.0369]], "relaxed_in": "r²SCAN", "starting_structure": "a calculated one from the Alexandria database"}, "ground_state": {"method": "r²SCAN", "program": "our DFT code", "energy_above_hull_meV_per_atom": 26, "magnetic_order": "none"}, "notes_on_the_results": {"notes": ["Aligned by the mean electrostatic potential, HSE06's valence-band top lies 0.26 eV below r²SCAN's, and its conduction-band bottom 0.12 eV above r²SCAN's, whose gap is 0.43 eV with the supercell's settings. Unless it is said below, a deep level stays put while those edges move, so its depth changes by that edge's shift.", "The level (+1/0) is shallow: no deeper state of its electron was found by a search that began in PBEsol, and a hydrogen-like model with a calculated band mass of 0.52 free-electron masses binds it by roughly 0.027 eV.", "At a charge of +1, it has 2 P at 2.13 to 2.23 Å.", "At a charge of +3 it or the atoms near it can rearrange, but the best such structure that was found misses being stable by 0.10 eV where it comes nearest: it has 3 P at 2.20 to 2.33 Å, and one Ca atom has moved 1.3 Å away from it.", "These energies put the crystal 21 meV per atom above its competing phases of other formulas, which is within the functional's error, so it is taken as level with them, which narrows the chemical potentials' range or fixes them. From its element at 0 K, whatever else that would form, it costs 0.79 eV less.", "With the Fermi level at the valence-band top, the formation energy is 3.24 eV at a charge of −1. By these runs that charge is never stable, and in a larger cell the defect may not keep it.", "At a charge of +2, where it isn't stable, the last carriers may be the band's own, which only so small a cell holds near the defect. Only its likeliest places were calculated, so a lower one may have been missed. Only the nearest neighbours are listed, so longer bonds may be left out.", "The remaining notes are on the crystal's structure and ground state.", "The crystal lies 26 meV per atom above another structure of this formula, one built by analogy with a form of Ca₄SiP₄, in space group P-43n.", "In r²SCAN, a gap as narrow as this crystal's is often half the real one, or less."], "on_the_method": {"known_error": "This sort of defect wasn't checked systematically, but donors' levels deeper than 0.1 eV were 0.4 eV from measured ones on average, and anion vacancies' 0.6 eV; formation energies were 0.5 eV off for Schottky and Frenkel pairs, nearly all in halides, and a like calculation of neutral oxygen vacancies was 0.8 eV off."}}, "run_times": {"this_property": ["Our DFT code, r²SCAN single point (18 atoms, 24 k-points): 12 s on 4 vCPUs (AMD EPYC).", "Our DFT code, HSE06 single point with band energies (18 atoms, 54 k-points, bands at 2 k-points): 2.9 min on 16 vCPUs (AMD EPYC).", "Our DFT code, r²SCAN single point with band energies (18 atoms, 54 k-points, bands at 4 k-points): 13 s on 4 vCPUs (AMD EPYC).", "Our DFT code, r²SCAN DFPT permittivity and Born charges with their ground state (18 atoms, 36 k-points): 2.4 min on 16 vCPUs (AMD EPYC).", "Our DFT code, r²SCAN DFPT Γ-point phonons with their ground state (18 atoms, 36 k-points): 11 min on 16 vCPUs (AMD EPYC).", "pydefect, finite-size charge corrections, 27 runs: 2 to 3 s each on 4 vCPUs (AMD EPYC), summing to 55 s.", "Its runs, timed or not, include those on the perfect crystal, and any on an element, but not those behind its hull of competing phases."]}}